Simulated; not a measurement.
{"title": "On fluorinated monoclinic HfO₂(-111), with 18.3 F per nm², one Hf atom takes 1 CH₃CN", "sort": "ligand addition", "process": "A model of a step in thermal atomic layer etching. Materials and reagents are varied systematically, so this pair needn't be a known or workable etch.", "surface": "fluorinated monoclinic HfO₂(-111), with 18.3 F per nm². The reacting atom is one of the top Hf atoms, chosen for its bonds to F. As prepared it has 5 F and 3 O as neighbours, of which 1 F is terminal. But the starting surface here is a rebuilt form that a search found, 1.19 eV below the prepared one in r²SCAN+rVV10, in which the Hf atom has already come out onto the surface, 6.3 Å from its site, and has 6 F as neighbours. An O and an F have also traded sites 8 Å from that atom, which gives 0.2 eV of that gain.", "notation": "Each energy is that of its equation's right side less the left, so it's negative where energy is released. What isn't in square brackets is a gas.", "series": [{"series": "On fluorides and fluorinated surfaces, a metal atom takes 1 CH₃CN", "what_changes": "the surface", "here": "fluorinated monoclinic HfO₂(-111), with 18.3 F per nm²"}, {"series": "On fluorinated monoclinic HfO₂(-111), with 18.3 F per nm², one Hf atom takes 1 of a neutral base", "what_changes": "the ligand", "here": "CH₃CN"}, {"series": "On fluorinated monoclinic HfO₂(-111), with 18.3 F per nm², one Hf atom takes one CH₃CN after another", "what_changes": "their number", "here": 1}], "method": {"slab": "The slab was cut from the bulk crystal, with 3 trilayers, of which the lowest is held. Some of the top layer's O were each exchanged for two F, at places that were sought with the learned potential PET-MAD and ranked in r²SCAN+rVV10. That layer is an oxyfluoride, with about a quarter of the F below the surface. Its back has the same ending, which is held too. For this record DFT relaxed all but the 48 held atoms of the slab's 132 (Hf₃₆O₄₈F₄₈), in a periodic cell of 11.87 by 12.09 Å at 114° (1.31 nm²) that is 30 Å high.", "dft": "Plane-wave PAW DFT in our DFT code, with a cutoff of 570 eV (around which the plane waves fade out), the Γ point alone, Gaussian smearing of 0.02 eV and a dipole correction. Each gas is one molecule in a box, at the same cutoff. Structures were converged on r²SCAN+rVV10's own forces, to 0.03 eV/Å unless a doubt says otherwise, by our optimiser, in which a learned potential only chooses the next point. Each energy is then a single point with a search for lower electronic states, magnetic ones included. The values in HSE06-D3(BJ), rev-vdW-DF2, RPBE and ωB97M-V are such single points on r²SCAN+rVV10's structures, and not those methods' own minima or saddles. RPBE has no dispersion term, so can put a state that dispersion binds, as it does a large adsorbed molecule, far too high.", "search": "Each changed surface was searched with the potential PET-MAD-S 1.6, learned from r²SCAN without spin, with D3(BJ) added, in 576 to 816 relaxations from random starts, short hot dynamics, ligands placed anew and hops of anions. Only forms in which every ligand is whole and bonded to the reacting atom, and no other metal atom has moved by over 1.6 Å, were counted. Those counts include a deeper search, from new starts and with more moves of anions, for the starting surface, the surface with 1 CH₃CN on its Hf atom and the surface without its Hf atom and 4 F. The prepared surface stays the start unless DFT puts another form over 0.1 eV lower. A further search began from a form of the state before that DFT had relaxed. More starts were then made from these states' forms and their relatives' (with other ligands, or more or fewer, on this slab or a like one), and most were first relaxed and ranked with a second learned potential. Such a start led DFT to the given form of [the starting surface], [the surface with 1 CH₃CN on its Hf atom] and [the surface without its Hf atom and 4 F]. This record's counts and times leave out that ranking, and the starts that weren't kept. Molecules' shapes and spins were searched with the learned potential OrbMol-v2. DFT relaxed the lowest one or few of each, and its own lowest is given. A lower form may exist."}, "known_errors": ["This sort of step hasn't been checked against measurements on surfaces.", "A search with twice the effort and another seed led DFT to a form of one of the changed surfaces over 0.1 eV lower in 11 of 46 repeated cases (by up to 1.33 eV). Those repeats were made without any deeper search. On halides, slabs with 1.5 to 2.1 times the atoms changed 12 cases' energies by 0.076 eV on average (2.1% of their mean size), and by at most 0.22. VASP, on the same structures and where it found the same total moments, changed 26 cases' energies by 0.035 eV on average (1.3% of their mean size), and by at most 0.18. A finer k-mesh changed 24 cases' energies by 0.007 eV on average (0.2% of their mean size), and by at most 0.08.", "With two or more ligands on the atom, one search alone can miss a far lower form. ", "Molecules and crystals passed our check of the changes between like cases, against measured or tabulated enthalpies, which include the vibrations that these energies lack. r²SCAN+rVV10's mean errors, with their shares of the enthalpies' mean size, were 0.17 eV (5%) for 19 sublimations of halides, 0.10 eV (9%) for 13 gaseous dimers and adducts, 0.31 eV (33%) for 9 gas reactions that each exchange two to four F for Cl (half of it from InF₃ alone) and 0.33 eV (35%) for 4 reactions that form gaseous acetylacetonates. In the first two groups its values mostly lie above the enthalpies. On r²SCAN+rVV10's structures the four shares were 4, 8, 50 and 52% in HSE06-D3(BJ); 11, 10, 39 and 46% in rev-vdW-DF2; 43, 42, 41 and 53% in RPBE; 4, 5, 35 and 24% in ωB97M-V.", "Energies are electronic ones, extrapolated to no smearing, with no zero-point, thermal or entropy terms and no spin–orbit coupling. They hold for this slab and coverage, and the slab's size wasn't varied for this case.", "These are differences between minima. No barrier was calculated, nor any decomposition of the ligands, and each gas is the one written molecule, though some would condense or form larger ones."], "values": [{"quantity": "energy to take up the last ligand", "definition": "[the starting surface] + CH₃CN → [the surface with 1 CH₃CN on its Hf atom]", "eV": {"r²SCAN+rVV10": -1.79, "HSE06-D3(BJ)": -1.65, "rev-vdW-DF2": -1.41, "RPBE": -0.15, "ωB97M-V": -1.76}, "agreement": "The 4 methods with dispersion agree on the sign, and span 0.38 eV, or 21% of r²SCAN+rVV10's value. RPBE, without dispersion, has the same sign as r²SCAN+rVV10."}, {"quantity": "energy for the atom to leave with its ligands", "definition": "[the surface with 1 CH₃CN on its Hf atom] → [the surface without its Hf atom and 4 F] + HfF₄(CH₃CN)", "eV": {"r²SCAN+rVV10": 3.71, "HSE06-D3(BJ)": 3.45, "rev-vdW-DF2": 2.86, "RPBE": 0.67, "ωB97M-V": 3.79}, "agreement": "The 4 methods with dispersion agree on the sign, and span 0.93 eV, or 25% of r²SCAN+rVV10's value. RPBE, without dispersion, has the same sign as r²SCAN+rVV10."}, {"quantity": "energy for the atom to leave as its plain halide", "definition": "[the starting surface] → [the surface without its Hf atom and 4 F] + HfF₄", "eV": {"r²SCAN+rVV10": 2.78, "HSE06-D3(BJ)": 2.59, "rev-vdW-DF2": 2.19, "RPBE": 1.03, "ωB97M-V": 2.87}, "agreement": "The 4 methods with dispersion agree on the sign, and span 0.68 eV, or 24% of r²SCAN+rVV10's value. RPBE, without dispersion, has the same sign as r²SCAN+rVV10."}, {"quantity": "energy of the whole removal from this site", "definition": "[the starting surface] + CH₃CN → [the surface without its Hf atom and 4 F] + HfF₄(CH₃CN)", "eV": {"r²SCAN+rVV10": 1.92, "HSE06-D3(BJ)": 1.8, "rev-vdW-DF2": 1.45, "RPBE": 0.53, "ωB97M-V": 2.03}, "agreement": "The 4 methods with dispersion agree on the sign, and span 0.58 eV, or 30% of r²SCAN+rVV10's value. RPBE, without dispersion, has the same sign as r²SCAN+rVV10."}], "notes": ["With 1 CH₃CN, 1 of the surface's own O has changed site. That state's energy includes this, on which the methods can differ much."], "states": {"about": "All of these are r²SCAN+rVV10's, unless a key names another method. An atom's number is its place in the cell, and a bonded neighbour is any atom within about 1.3 times the sum of the covalent radii. A slab's gap and edges are those of the whole thin slab at its k-points, surface states and underside included, so they aren't the material's own. Where a molecule has no bound empty level, its LUMO is a state of its box. The dipole is the whole cell's, and is positive where its positive end is on top. Numbers differ from state to state. Positions are those of the reacting atom, its ligands and their bonded neighbours, or of the atoms around a vacancy, with the vacuum along +z.", "each": [{"state": "the starting surface", "formula": "Hf₃₆O₄₈F₄₈", "other_starts_relaxed_by_dft_lie_higher_by_eV": [0.22, 0.35, 0.62, 0.67, 0.68, 0.76, 0.77, 0.9, 1.19], "bonded_neighbours_Å": {"Hf112": "F127 1.88, F131 1.89, F95 1.89, F125 2.19, F130 2.20, F128 2.22"}, "bonds_that_tie_it_to_the_surface_Å": {"Hf112": [2.19, 2.2, 2.22]}, "bader_charges_e": {"Hf112": 2.85}, "gap_eV": {"r²SCAN+rVV10": 5.09, "HSE06-D3(BJ)": 6.27}, "band_edges_from_the_vacuum_eV": {"r²SCAN+rVV10": {"highest_filled": -9.91, "lowest_empty": -4.83}, "HSE06-D3(BJ)": {"highest_filled": -10.78, "lowest_empty": -4.51}}, "dipole_e_Å": -0.24, "positions_Å": "F95 0.26 -3.77 18.75; Hf112 -0.50 -2.18 18.07; F125 -1.22 -0.74 16.59; F127 -1.98 -1.86 19.19; F128 0.85 -2.43 16.33; F130 -1.84 -3.41 16.84; F131 0.70 -0.86 18.68"}, {"state": "the surface with 1 CH₃CN on its Hf atom", "formula": "Hf₃₆C₂H₃NO₄₈F₄₈", "other_starts_relaxed_by_dft_lie_higher_by_eV": [0.64, 0.65, 0.89, 1.02, 1.12, 1.89, 1.89, 1.97, 1.97], "bonded_neighbours_Å": {"Hf112": "F131 1.88, F95 1.88, F130 2.05, F128 2.13, F125 2.13, N133 2.22"}, "bonds_that_tie_it_to_the_surface_Å": {"Hf112": [2.05, 2.13, 2.13]}, "ligands'_bonds_to_metal_atoms_Å": ["CH₃CN: N133–Hf112 2.22"], "rise_from_its_starting_place_Å": -0.1, "bader_charges_e": {"Hf112": 2.87, "N133": -1.46, "sum over the ligands": 0.13}, "gap_eV": {"r²SCAN+rVV10": 5.08, "HSE06-D3(BJ)": 6.27}, "band_edges_from_the_vacuum_eV": {"r²SCAN+rVV10": {"highest_filled": -8.46, "lowest_empty": -3.38}, "HSE06-D3(BJ)": {"highest_filled": -9.33, "lowest_empty": -3.06}}, "dipole_e_Å": 0.83, "positions_Å": "F95 0.46 -3.36 18.96; Hf112 -0.48 -2.06 17.97; F125 -1.16 -0.62 16.55; F128 0.87 -2.40 16.36; F130 -1.74 -3.28 16.92; F131 -1.78 -1.54 19.23; N133 0.85 -0.37 18.51; C134 1.53 0.56 18.51; C135 2.38 1.71 18.52; H136 2.56 2.03 19.54; H137 3.33 1.44 18.04; H138 1.90 2.51 17.94"}, {"state": "CH₃CN", "formula": "C₂H₃N", "bader_charges_e": {"N1": -1.26}}, {"state": "the surface without its Hf atom and 4 F", "formula": "Hf₃₅O₄₈F₄₄", "other_starts_relaxed_by_dft_lie_higher_by_eV": [0.29, 0.32, 0.35, 0.35, 0.69, 0.93, 1.0, 1.0, 1.02, 1.18], "bonded_neighbours_Å": {"F124": "Hf105 1.89", "F126": "Hf111 1.89", "F121": "Hf103 1.89", "Hf105": "F124 1.89, F100 2.22, O93 2.11, O110 2.14, O88 2.18, O86 2.21, O80 2.23", "F123": "Hf106 1.90", "Hf112": "F127 1.87, F116 2.10, F99 2.22, F113 2.43, O85 2.05, O110 2.12, O88 2.14", "Hf106": "F123 1.90, F119 2.18, O89 2.10, O108 2.12, O85 2.14, O91 2.23, O79 2.27"}, "gap_eV": {"r²SCAN+rVV10": 5.04, "HSE06-D3(BJ)": 6.23}, "dipole_e_Å": -0.01, "positions_Å": "Hf105 -3.50 9.35 14.50; Hf106 2.61 13.06 14.53; Hf112 -0.61 10.79 15.18; F121 -6.46 10.78 16.63; F123 2.82 12.85 16.41; F124 -3.72 9.42 16.38; F126 -7.11 7.24 16.94"}, {"state": "HfF₄(CH₃CN)", "formula": "HfC₂H₃NF₄", "bonded_neighbours_Å": {"Hf1": "F2 1.90, F4 1.91, F5 1.91, F3 1.91, N6 2.40"}, "bader_charges_e": {"Hf1": 2.8, "F2": -0.71, "F3": -0.71, "F4": -0.71, "F5": -0.71, "N6": -1.36}, "homo_lumo_gap_eV": {"r²SCAN+rVV10": 7.44, "HSE06-D3(BJ)": 8.95}, "positions_Å": "Hf1 7.38 11.09 7.54; F2 6.95 12.53 6.38; F3 6.44 9.68 6.65; F4 9.28 11.11 7.39; F5 6.61 11.76 9.16; N6 7.91 9.27 9.01; C7 8.18 8.40 9.71; C8 8.52 7.32 10.60; H9 9.56 7.05 10.47; H10 8.34 7.61 11.63; H11 7.90 6.45 10.36"}, {"state": "HfF₄", "formula": "HfF₄", "bonded_neighbours_Å": {"Hf1": "F5 1.89, F2 1.89, F4 1.89, F3 1.89"}, "bader_charges_e": {"Hf1": 2.78, "F5": -0.69}}]}, "run_times": ["r²SCAN+rVV10 relaxation in our DFT code, with the learned potential PET-MAD choosing the steps, 36 runs (127 to 138 atoms): 49 to 331 s each on 16 vCPUs (AMD EPYC, AMD EPYC 9755, Intel Xeon).", "r²SCAN+rVV10 single point in our DFT code, with a search for lower electronic states, 36 runs (127 to 138 atoms): 107 to 1,294 s each on 16 vCPUs (AMD EPYC, AMD EPYC 9755, Intel Xeon, Intel Xeon 6975P-C).", "search for low forms with the learned potential PET-MAD and D3(BJ), 9 runs (127 to 138 atoms): 1,210 to 7,821 s each on 16 vCPUs (AMD EPYC, Intel Xeon).", "search for low forms with the learned potential PET-MAD and D3(BJ), 2 runs (132 atoms): 2,645 to 3,143 s each on 32 vCPUs (AMD EPYC).", "rev-vdW-DF2 single point in our DFT code, with a search for lower electronic states, 4 runs (127 to 138 atoms): 71 to 187 s each on 16 vCPUs (AMD EPYC, AMD EPYC 9755).", "RPBE single point in our DFT code, with a search for lower electronic states, 4 runs (127 to 138 atoms): 51 to 176 s each on 16 vCPUs (AMD EPYC, AMD EPYC 9755).", "HSE06-D3(BJ) single point in our DFT code, with a search for lower electronic states, 4 runs (127 to 138 atoms): 23 to 38 s each on one H100.", "ωB97M-V single point in our DFT code, with a search for lower electronic states, 4 runs (127 to 138 atoms): 56 to 71 s each on one H100.", "search for a molecule's low forms with the learned potential OrbMol-v2, 3 runs (5 to 11 atoms): 13 to 18 s each on 8 vCPUs (AMD EPYC, Intel Xeon).", "r²SCAN+rVV10 relaxation of a molecule in our DFT code, with the learned potential OrbMol-v2 choosing the steps, 3 runs (5 to 11 atoms): 18 to 36 s each on 16 vCPUs (AMD EPYC, Intel Xeon).", "r²SCAN+rVV10 single point of a molecule in our DFT code, with a search for lower electronic states, 2 runs (5 to 6 atoms): 57 to 62 s each on 8 vCPUs (AMD EPYC, Intel Xeon).", "rev-vdW-DF2 single point of a molecule in our DFT code, with a search for lower electronic states, 2 runs (5 to 6 atoms): 22 to 24 s each on 8 vCPUs (AMD EPYC).", "RPBE single point of a molecule in our DFT code, with a search for lower electronic states, 2 runs (5 to 6 atoms): 11 to 12 s each on 8 vCPUs (AMD EPYC).", "HSE06-D3(BJ) single point of a molecule in our DFT code, with a search for lower electronic states (6 atoms): 26 s on 8 vCPUs (AMD EPYC).", "a run of our DFT code that needed more memory (6 atoms): 226 s on 8 vCPUs (Intel Xeon).", "ωB97M-V single point of a molecule in our DFT code, with a search for lower electronic states, 2 runs (6 to 11 atoms): 77 to 486 s each on 16 vCPUs (AMD EPYC, Intel Xeon).", "r²SCAN+rVV10 single point of a molecule in our DFT code, with a search for lower electronic states (11 atoms): 118 s on 16 vCPUs (Intel Xeon 6975P-C).", "rev-vdW-DF2 single point of a molecule in our DFT code, with a search for lower electronic states (11 atoms): 34 s on 16 vCPUs (AMD EPYC).", "RPBE single point of a molecule in our DFT code, with a search for lower electronic states (11 atoms): 25 s on 16 vCPUs (Intel Xeon).", "HSE06-D3(BJ) single point of a molecule in our DFT code, with a search for lower electronic states (11 atoms): 120 s on 16 vCPUs (Intel Xeon).", "HSE06-D3(BJ) single point of a molecule in our DFT code, with a search for lower electronic states (5 atoms): 11 s on one H200.", "ωB97M-V single point of a molecule in our DFT code, with a search for lower electronic states (5 atoms): 17 s on one H100."]}